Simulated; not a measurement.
{"formula": "CuIn2AsSe2", "space_group": "I-4m2", "property": "electric field gradients and quadrupole couplings", "method": {"name": "r²SCAN+rVV10", "program": "dft", "known_error": "In our tests on 74 crystals, 83 quadrupole couplings of various elements lay typically 10% from the measured ones, and within 25% four times in five, though small ones can be far off."}, "notes": ["The gradients are for atoms at rest. Vzz is the tensor's principal value of largest size. A coupling is the size of eQVzz/h, for the isotope's tabulated quadrupole moment Q (Stone, IAEA, INDC(NDS)-0833, 2021).", "Spin–orbit coupling is left out, which can move the gradients at and beside In. In our tests it moved some heavy elements' by next to nothing, and Bi's in Bi₂Se₃ by over half.", "The remaining notes are on the crystal's structure and ground state.", "r²SCAN+rVV10 puts Cu's and Ag's filled d levels too high, so such a compound's gap is typically 0.6 to 1.1 eV too narrow, and can close."], "caution": "Some of these results are doubtful; see the notes after them.", "structure": {"cell": {"a": 4.189, "c": 17.451}, "sites": [["Cu", "2a", 0, 0, 0], ["In", "4e", 0, 0, 0.3391], ["As", "2c", 0, 0.5, 0.25], ["Se", "4f", 0, 0.5, 0.57]], "relaxed_in": "r²SCAN+rVV10", "starting_structure": "a calculated one from the Materials Project"}, "values": {"sites": {"Cu": {"Vzz_1e21_V_per_m2": 0.12, "asymmetry": 0.0, "Vzz_axis": "along c", "isotope": "63Cu", "quadrupole_coupling_size_MHz": 0.632, "highest_NQR_line_MHz": 0.316}, "In": {"Vzz_1e21_V_per_m2": 3.74, "asymmetry": 0.82, "isotope": "115In", "quadrupole_coupling_size_MHz": 69.9, "highest_NQR_line_MHz": 11.0}, "As": {"Vzz_1e21_V_per_m2": 2.27, "asymmetry": 0.0, "isotope": "75As", "quadrupole_coupling_size_MHz": 17.0, "highest_NQR_line_MHz": 8.52}, "Se": {"Vzz_1e21_V_per_m2": -14.6, "asymmetry": 0.75}}}, "ground_state": {"method": "r²SCAN+rVV10", "program": "dft", "energy_above_hull_meV_per_atom": 9, "magnetic_order": "none"}, "notes_on_the_results": {"notes": ["By Löwdin's projections, Cu's d orbitals hold 9.83 electrons, and dxy + dx²−y² − (dxz + dyz)/2 − dz² is −0.03, with z along the axis of Vzz. These counts move charge from anions to cations, so they compare only between sites with like neighbours, and to about 0.03 electron. A positive imbalance makes Vzz more positive, but uneven p orbitals, which aren't counted, often outweigh it.", "At In, As and Se, a coarser mesh of k-points may change the gradient by up to a quarter, or by 0.04 × 10²¹ V/m² where it is small.", "Where the asymmetry is near 1, Vzz's sign and axis say little."]}, "run_times": {"this_property": ["r²SCAN+rVV10 single point with electric field gradients (6 atoms, 2,700 k-points): 16 s on 16 vCPUs (AMD EPYC).", "r²SCAN+rVV10 single point with electric field gradients (6 atoms, 1,125 k-points): 36 s on 4 vCPUs (AMD EPYC).", "r²SCAN+rVV10 single point (6 atoms, 576 k-points): 33 s on 4 vCPUs (AMD EPYC).", "Together these used 8.9 vCPU-minutes."]}}